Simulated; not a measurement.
{"formula": "TmNiGe3", "space_group": "Cmmm", "property": "Seebeck coefficient against doping and temperature", "of": {"carriers": "holes"}, "method": {"name": "Boltzmann equation at a constant relaxation time, on HSE06's bands without spin–orbit coupling, as our own script fitted them to its levels and r²SCAN's", "program": "Our DFT code and BoltzTraP2 26.3.1", "known_error": "In our tests on five undoped semimetals at 300 K, it had the wrong sign in two, and missed the measured coefficients by 8 to 79 μV/K, while it gave another, Fe₂VAl, a false gap of about 1 eV. In later tests with our DFT code on ScAs and WSi₂, whose bands overlap by over 1 eV, it had the right signs, and missed their small coefficients by up to 7 μV/K. Our only test on a doped crystal whose bands overlap by over 0.1 eV in r²SCAN was Cu₃SbSe₄, which is really a semiconductor, and there it missed measured coefficients by up to 370 μV/K. Those tests were with spin–orbit coupling."}, "notes": ["Each mass is that of one parabolic band with as many holes and the same conductivity or Seebeck coefficient. Those are of the holes alone, and count the undoped crystal's own among them. The Seebeck mass is null where no such band was found.", "The values without an axis are for grains of all orientations side by side.", "While one sign of carrier conducts, the coefficient depends on how the relaxation time changes with energy, and not on its length. The second set of values has scattering in proportion to the density of states, which in doped crystals missed measurements by more, nearly always falling short, and sometimes had the wrong sign. Among undoped semimetals it had the measured sign in CoSi, NbP, NbAs, TaAs and ScAs, but on r²SCAN's bands not in Fe₂VAl.", "Doping only moves the Fermi level in the static crystal's bands, which is crude at 10²¹ per cm³. Phonon drag and polarons are left out, and whether the crystal can be so doped or so heated isn't calculated.", "The remaining notes are on the crystal's structure and ground state.", "Tm is calculated as trivalent, with its 4f electrons held in the core, so their moment and levels are left out. Its PAW file is pslibrary's, regenerated with an added f projector that was set by agreement with VASP."], "caution": "Some of these results are doubtful; see the notes after them.", "structure": {"cell": {"a": 4.047, "b": 21.379, "c": 4.031}, "sites": [["Tm", "4i", 0, 0.1683, 0], ["Ni", "4j", 0, 0.3889, 0.5], ["Ge", "4i", 0, 0.4426, 0], ["Ge", "4j", 0, 0.0577, 0.5], ["Ge", "4j", 0, 0.2832, 0.5]], "relaxed_in": "r²SCAN", "starting_structure": "a calculated one from the Materials Project"}, "values": {"seebeck_coefficient_microvolt_per_K": null}, "ground_state": {"method": "r²SCAN", "program": "our DFT code", "energy_above_hull_meV_per_atom": 0, "magnetic_order_without_4f_moments": "none"}, "notes_on_the_results": {"notes": ["The interpolation misses further points by about 24 meV and puts a band edge 86 meV beyond every calculated level, which is more than our check allows. So the figures are only a guide, and aren't counted as this crystal's values.", "The bands are r²SCAN's, corrected by a fit to HSE06's own levels at 80 k-points. Near the edges the fit misses a point that is left out of it by about 14 meV, on average.", "The bands have an overlap of 3.09 eV, against an overlap of 2.29 eV in r²SCAN. A narrow gap or an overlap can change much with the method, and these results with it. The 4f electrons of Tm are held in the core. That leaves out their moments, which would scatter the carriers, and their levels, which may lie in the gap and trap them.", "Within 0.3 eV of their top, the valence bands have maxima at a point near k = (0.23, 0, 0.05) (4 valleys) and at a point near k = (0.1, 1, 0.21) (4 valleys, 0.07 eV lower). Here k is in the reciprocal axes of the conventional cell. Valleys with a barrier of under 15 meV between them count as one.", "These bands leave out spin–orbit coupling, which our DFT code can't give with the PAW files that we made to hold 4f in the core. It would change the coefficient wherever it splits or moves a band's edge. In VASP's r²SCAN, the bands have an overlap of 2.32 eV with it, and an overlap of 2.27 eV without.", "BoltzTraP2 interpolated the bands from 838 k-points that symmetry leaves distinct, and misses further points in and around the overlap by about 24 meV.", "If the real crystal has a gap, even HSE06 may leave it too narrow or closed, since the structure was relaxed without one, which can move the bonds that set it.", "The undoped crystal's own electrons and holes change the coefficient by 10 μV/K or more up to 10²¹ per cm³ at 300 K, up to 10²¹ at 600 K and up to 10²¹ at 900 K, and the second set's often at heavier doping and lower temperature too. Those values hang on the overlap, and on giving electrons and holes the same relaxation time.", "The undoped values hang on the overlap, and the coefficient above all on the assumption that electrons and holes have the same relaxation time. At 900 K the two sets disagree even in its sign, so the bands alone don't settle it.", "The highest power factor is sought among the dopings of 10¹⁷ to 10²¹ per cm³ that give the coefficient the carriers' own sign, and leave the Fermi level within 0.5 eV of the overlap. At 600 and 900 K it is still rising at one of those limits. At 300, 600 and 900 K its coefficient is under 100 μV/K in size, so the carriers' own conduction of heat would leave a poor thermoelectric."]}, "run_times": {"this_property": ["Our DFT code, r²SCAN single point with band energies, 4 runs (10 atoms, 280 k-points): from 27 s to 75 s (both of those: bands at 50 k-points) on 4 vCPUs (Intel Xeon), summing to 3.2 min.", "Our DFT code, r²SCAN single point with band energies, 7 runs (10 atoms, 280 k-points): from 8 s (bands at 134 k-points) to 19 s (bands at 132 k-points) on 16 vCPUs, summing to 1.8 min.", "Gaussian-process model of a hybrid's correction to the bands, 4 runs: 1 s each on 4 vCPUs (Intel Xeon), summing to 4 s.", "Our DFT code, HSE06 single point with band energies, 3 runs (10 atoms, 30 k-points, light settings): from 87 s (bands at 20 k-points) to 2.9 min (bands at 28 k-points) on 16 vCPUs, summing to 6.5 min.", "BoltzTraP2, band interpolation and Boltzmann transport (10 atoms, 20 bands, 838 irreducible k-points): 41 s on 4 vCPUs (Intel Xeon).", "BoltzTraP2, band interpolation and search for valleys (10 atoms, 20 bands, 838 irreducible k-points): 28 s on 4 vCPUs (Intel Xeon).", "Together these used 2.5 vCPU-hours."]}}